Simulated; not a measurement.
{"formula": "BaMg3GeN4", "space_group": "Cm", "property": "piezoelectric response", "method": {"name": "r²SCAN, from the Berry phases and stresses of strained cells, the Born charges and the vibrations at Γ, at 0 K", "program": "dft", "known_error": "In our tests of r²SCAN on three crystals like wurtzite, d₃₃ was 2 to 20% from the measured one, and a soft crystal's coefficients, or those whose electrons' and atoms' parts largely cancel, can be much further off."}, "notes": ["The coefficients are the independent ones of one domain, in Voigt's notation, with x along a and y in the plane of a and b. e is for a held strain, and d for a free crystal. Both change sign in the inverted crystal.", "The remaining notes are on the crystal's structure and ground state.", "The gap in r²SCAN is typically 20 to 30% too narrow, by our tests."], "structure": {"cell": {"a": 11.927, "b": 3.425, "c": 8.448, "beta": 134.58}, "sites": [["Ba", "2a", 0, 0, 0], ["Mg", "2a", 0.1858, 0, 0.5604], ["Mg", "2a", 0.3807, 0, 0.202], ["Mg", "2a", 0.6517, 0, 0.8329], ["Ge", "2a", 0.8116, 0, 0.4483], ["N", "2a", 0.259, 0, 0.8624], ["N", "2a", 0.4059, 0, 0.6244], ["N", "2a", 0.6205, 0, 0.3739], ["N", "2a", 0.7862, 0, 0.2087]], "relaxed_in": "r²SCAN", "starting_structure": "a calculated one, made by putting other elements into a structure from the Materials Project or the Crystallography Open Database and relaxing it with the learned potential PET-OMat"}, "values": {"largest_longitudinal_e_C_per_m2": 0.6, "largest_longitudinal_d_pC_per_N": 3.1, "largest_shear_d_pC_per_N": 4.9, "size_of_hydrostatic_d_pC_per_N": 2.2, "largest_longitudinal_g_mV_m_per_N": 20.6, "largest_thickness_coupling_k2_percent": 1.1, "largest_shear_thickness_coupling_k2_percent": 1.2, "largest_clamped_film_e31f_C_per_m2": 0.49, "largest_harvesting_figure_GPa": 1.8, "e_C_per_m2": {"e11": -0.09, "e12": 0.05, "e13": 0.23, "e15": -0.25, "e24": -0.36, "e26": 0.01, "e31": -0.05, "e32": -0.53, "e33": -0.21, "e35": 0.29}, "d_pC_per_N": {"d11": -1.0, "d12": 0.2, "d13": 1.4, "d15": -2.9, "d24": -4.7, "d26": -0.3, "d31": 0.8, "d32": -2.6, "d33": -0.3, "d35": 3.5}, "elastic_constants_GPa": {"C11": 196, "C12": 75.9, "C13": 67.1, "C22": 222, "C23": 65.8, "C33": 190, "C44": 76.5, "C55": 83.4, "C66": 84.6, "C15": 2.2, "C25": 0.3, "C35": -8.1, "C46": -6.8}}, "ground_state": {"method": "r²SCAN", "program": "dft", "energy_above_hull_meV_per_atom": 17, "magnetic_order": "none"}, "notes_on_the_results": {"notes": ["The longitudinal e is largest in size along (x, y, z) = (−0.38, 0.60, 0.71), at −0.60 C/m². Of that, −0.18 comes from the electrons with the atoms held, and −0.42 from the atoms' shifts.", "A plate's most nearly longitudinal thickness vibration has a coupling k² of up to 1.1%, with the plate's normal along (x, y, z) = (−0.36, 0.56, 0.75). Along it, the static permittivity with the cell held is 16.3, and the stiffness against stretching is 223 GPa. A shear thickness vibration's k² is up to 1.2%, with the normal along (x, y, z) = (−0.95, 0.00, 0.32). Its motion is along (x, y, z) = (0.40, 0.00, 0.92), with an e of 0.36 C/m² in size and a stiffness at zero field of 79.9 GPa. The static permittivity along that normal is 15.4.", "In a film that its substrate holds in the plane, the transverse coefficient e₃₁,f, which is the charge on its faces for a stretch in the plane, is up to 0.49 C/m² in size, with the film's normal along (x, y, z) = (0.22, 0.00, 0.97). With that normal, e₃₁,f is −0.49 C/m² for a stretch along (x, y, z) = (0.00, 1.00, 0.00), against −0.14 for one across that. Of the −0.49, −0.24 comes from the electrons with the atoms held, and −0.25 from the atoms' shifts, to which the vibration at 492 cm⁻¹ (72% N and 25% Mg, by kinetic energy) gives −0.14. The harvesting figure e₃₁,f²/ε is up to 1.8 GPa, with the normal along (x, y, z) = (0.25, 0.00, 0.97), where the film's relative permittivity is 15.2.", "In size, the largest longitudinal d is 3.1 pC/N, along (x, y, z) = (−0.26, 0.72, 0.64). The largest voltage coefficient g of a plate with electrodes on its faces, which is d over the free crystal's permittivity, both along its normal, is 20.6 mV m/N, along (x, y, z) = (−0.28, 0.70, 0.66). The largest shear coefficient of any cut is 4.9 pC/N in size, with the field along (x, y, z) = (−0.48, 0.00, 0.88), and the shear in the plane normal to the field. The hydrostatic coefficient, which is the polarisation that an equal pressure on all sides gives, is 2.2 pC/N in size."]}, "run_times": {"this_property": ["r²SCAN DFPT Γ-point phonons, permittivity and Born charges with their ground state (9 atoms, 144 k-points, further k-points of its own for the field's response): 43 s on 16 vCPUs (Intel Xeon).", "r²SCAN single point with Berry-phase polarisation, 9 runs (9 atoms, 8×8×8 k-mesh): 42 s to 1.9 min each on 4 vCPUs, summing to 9.8 min.", "Together these used 51 vCPU-minutes."]}}